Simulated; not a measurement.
{"reaction": "MnCp(CO)2(NMe3) → MnCp(CO)2 + NMe3", "what": "Loss of NMe3 from dicarbonyl(cyclopentadienyl)(trimethylamine)manganese as a neutral molecule, in the gas", "ligands": {"Cp": "cyclopentadienyl", "CO": "carbonyl", "NMe3": "trimethylamine"}, "about": "Each species is calculated as one uncharged molecule in vacuum, in its lowest form found, whatever its form in a real solid, liquid or vapour. Molecules are chosen to fill series, and some have never been made.", "series": ["Loss of L from MnCp(CO)2L as a neutral molecule, in the gas"], "method": {"program": "The DFT code, in Gaussian basis sets, with all electrons and scalar relativity (X2C).", "structures": "Shapes, conformers and spins were searched with the learned potential OrbMol-v2. The lowest few of each spin were then relaxed in PBE0-D3(BJ), which also gave the harmonic vibrations. That used x2c-TZVPPall on C and H, and the energies' basis on other atoms.", "energies": "Single points on those structures, each with a search for lower electronic states, in x2c-TZVPPall (quadruple zeta from K on) with added diffuse functions, and with no counterpoise correction. Open shells are unrestricted, and so is a singlet where that lowers it. Each species has the spin that is lowest in ωB97M-V, which is the main method. ωB97M(2) is a double hybrid. Its second-order term can fail badly for a partly filled d shell, above all in the first row.", "CCSD(T)": "On restricted Hartree–Fock orbitals, in x2c-TZVPPall, plus MP2's change on going to x2c-QZVPPall with added diffuse functions. Hf to Hg instead have cc-pwCVTZ-PP and cc-pwCVQZ-PP, with core potentials. The valence is correlated, with any shells just under it, and the rest is frozen. It isn't extrapolated to a complete basis.", "thermal_terms": "An ideal gas at 1 bar, of rigid rotors with PBE0-D3(BJ)'s unscaled harmonic vibrations. The entropy of modes under about 100 cm⁻¹ is damped by Grimme's formula. Only one conformer counts, so entropies and free energies of floppy molecules are rough. All the methods share these terms, and the spin–orbit shift.", "charges_and_bond_orders": "Intrinsic charges and spin populations come from the DFT code's own form of intrinsic atomic orbitals, and bond orders are Wiberg–Mayer indices in similar orbitals.", "spin_orbit_coupling": "Only degenerate radicals' first-order lowering is counted, from their PBE0 orbitals, or for a free atom from the DFT code's built-in PBE atom."}, "check_against_measurements": "On 25 measured binding enthalpies of neutral ligands (mostly CO on transition metals, and amines and ethers on group 13), ωB97M-V is off by a mean of 13 kJ/mol (12%), and misses the marks that were set beforehand. Its changes between like molecules are 52% off, and 23 of the 27 clear ones have the right sign. The other methods' mean errors are PBE0-D3(BJ) 14% (a miss), r²SCAN-D4 17% (a miss), ωB97M(2) 27% (a miss), CCSD(T) 9.9% on 18. CCSD(T)'s leaves out 2 cases with a free Cu atom or opposed spins, withheld by a rule made after this check showed that such values can be far off.", "check_of_the_search": "Of 139 random reactions that were searched again, with 2.5 times the effort and other random starts, 0 of 263 species and 2 of 32 saddles came out over 4 kJ/mol lower. The largest fall in a barrier was 41 kJ/mol (13%). The reaction enthalpies moved by a mean of 0.1 kJ/mol (0.04%). That leaves out 1 whose repeat hadn't ended.", "doubts": ["Some of these results are doubtful; see the notes after them."], "products_less_reactants": {"enthalpy_at_298_K_kJ_per_mol": {"ωB97M-V": 110.7, "PBE0-D3(BJ)": 95.7, "r²SCAN-D4": 125.1, "ωB97M(2)": 207.3, "CCSD(T)": 154.1}, "agreement": "The 5 values agree on its sign. They span 112 kJ/mol, or 101% of ωB97M-V's.", "its_parts_kJ_per_mol": {"ωB97M-V electronic energy": 122.8, "spin–orbit shift": 0.0, "PBE0-D3(BJ) zero-point energy": -14.9, "heating to 298 K": 2.9}, "PBE0-D3(BJ)_entropy_at_298_K_J_per_mol_K": 210, "ωB97M-V_Gibbs_energy_at_1_bar_kJ_per_mol": {"298 K": 48, "500 K": 5, "700 K": -37}, "D3(BJ)_dispersion's_part_of_PBE0's_value_kJ_per_mol": 30.4}, "the_broken_bond_in_PBE0-D3(BJ)": {"ligand": "NMe3", "distances_Å": {"Mn–N": 2.137}, "bond_order": 0.33, "relaxed_force_constant_N_per_m": 114, "ligand's_intrinsic_charge_e": 0.21, "ligand's_Bader_charge_e": 0.12, "electronic_energy_to_part_the_unrelaxed_fragments_kJ_per_mol": 164, "their_relaxation_afterwards_kJ_per_mol": {"the rest": -50, "the ligand": -6}}, "ceilings_on_the_rate": {"method": "A rough ceiling, as no path was searched: the equilibrium constant, times the rate at which the two products would rejoin if every collision of hard spheres 5 Å across did so, and at most kT/h. A barrier to rejoining, a change of spin or the need to line up makes the real rate lower, perhaps by powers of ten. It's the forward rate alone, in the high-pressure limit, so a small molecule at a reactor's pressure can be far slower, and a surface far faster. The rates aren't checked against measurements, and an error of 10 kJ/mol changes one 8-fold at 300 °C. The methods share their entropies, whose error can be tenfold too, and isn't in the spread.", "200 °C": {"log10_of_the_rate_per_s": {"ωB97M-V": 8.6, "PBE0-D3(BJ)": 10.2, "r²SCAN-D4": 7.0, "ωB97M(2)": -2.1, "CCSD(T)": 3.8}, "spread_across_methods_in_powers_of_ten": 12.3, "in_ωB97M-V": {"set_by": "the products' parting", "ΔH_kJ_per_mol": 109, "log10_of_the_prefactor_of_exp(−ΔH/RT)_per_s": 20.6}}, "300 °C": {"log10_of_the_rate_per_s": {"ωB97M-V": 10.7, "PBE0-D3(BJ)": 12.0, "r²SCAN-D4": 9.4, "ωB97M(2)": 1.9, "CCSD(T)": 6.7}, "spread_across_methods_in_powers_of_ten": 10.2, "in_ωB97M-V": {"set_by": "the products' parting", "ΔH_kJ_per_mol": 108, "log10_of_the_prefactor_of_exp(−ΔH/RT)_per_s": 20.5}}, "400 °C": {"log10_of_the_rate_per_s": {"ωB97M-V": 12.1, "PBE0-D3(BJ)": 13.1, "r²SCAN-D4": 11.0, "ωB97M(2)": 4.6, "CCSD(T)": 8.8}, "spread_across_methods_in_powers_of_ten": 8.5, "at the cap that kT/h sets": ["PBE0-D3(BJ)"], "in_ωB97M-V": {"set_by": "the products' parting", "ΔH_kJ_per_mol": 107, "log10_of_the_prefactor_of_exp(−ΔH/RT)_per_s": 20.4}}}, "species": [{"species": "MnCp(CO)2(NMe3)", "name": "dicarbonyl(cyclopentadienyl)(trimethylamine)manganese", "formula": "C10H14MnNO2", "spin": "singlet", "spins_tried": ["singlet", "triplet", "quintet"], "starts_relaxed": {"by the learned potential": 74, "by DFT, until clearly higher": 4}, "in_PBE0-D3(BJ)": {"bonds_to_the_centre": [{"ligand": "Cp", "count": 1, "binds": "by 5 of its 5 possible donor atoms", "distances_Å": {"Mn–C": [2.106, 2.106, 2.152, 2.154, 2.17]}, "sum_of_those_bonds'_orders": 1.3, "ligand's_intrinsic_charge_e": -0.4}, {"ligand": "CO", "count": 2, "distances_Å": {"Mn–C": 1.758}, "bond_order": 1.13, "relaxed_force_constant_N_per_m": 342, "ligand's_intrinsic_charge_e": -0.2}, {"ligand": "NMe3", "count": 1, "distances_Å": {"Mn–N": 2.137}, "bond_order": 0.33, "relaxed_force_constant_N_per_m": 114, "ligand's_intrinsic_charge_e": 0.21}], "angles_degrees": {"C–Mn–C": [93], "C–Mn–Cp": [122], "C–Mn–N": [94], "Cp–Mn–N": [125]}, "centre's_charge_e": {"intrinsic": 0.61, "Bader": 0.97}, "dipole_moment_D": 4.62, "highest_filled_level_eV": -5.52, "orbital_gap_eV": 5.13, "zero_point_energy_kJ_per_mol": 596.8, "entropy_at_298_K_J_per_mol_K": 488, "strongest_harmonic_infrared_bands_[cm⁻¹,km/mol]": [[616, 62], [872, 53], [1986, 1056], [2044, 871], [3016, 156]], "atoms_Å": "Mn 0.000 0.000 0.000; C 1.330 0.461 1.651; C 2.009 -0.328 0.699; C 1.999 0.395 -0.531; C 1.317 1.612 -0.321; C 0.898 1.657 1.042; H 1.163 0.190 2.682; H 2.471 -1.287 0.872; H 2.440 0.070 -1.460; H 1.148 2.377 -1.062; H 0.369 2.466 1.520; C -1.267 0.911 -0.810; O -2.030 1.565 -1.378; C -0.034 -1.277 -1.208; O 0.020 -2.076 -2.040; C -2.521 -1.529 0.556; N -1.367 -1.005 1.299; C -0.717 -2.141 1.961; C -1.882 -0.089 2.323; H -3.046 -0.713 0.066; H -3.212 -2.040 1.239; H -2.184 -2.234 -0.200; H -0.345 -2.832 1.207; H -1.427 -2.665 2.614; H 0.122 -1.795 2.560; H -2.596 -0.605 2.978; H -1.064 0.295 2.926; H -2.381 0.748 1.839"}}, {"species": "MnCp(CO)2", "name": "dicarbonyl(cyclopentadienyl)manganese", "formula": "C7H5MnO2", "spin": "triplet", "⟨S²⟩_in_ωB97M-V": 2.038, "spins_tried": ["singlet", "triplet", "quintet"], "electronic_energies_of_other_low_spins_over_this_one_kJ_per_mol": {"broken-symmetry singlet (a mixture of spins, with ⟨S²⟩ = 0.27 in ωB97M-V)": {"ωB97M-V": 22.6, "PBE0-D3(BJ)": 28.7, "r²SCAN-D4": 14.8, "ωB97M(2)": -17.4}}, "starts_relaxed": {"by the learned potential": 78, "by DFT, until clearly higher": 3}, "in_PBE0-D3(BJ)": {"bonds_to_the_centre": [{"ligand": "Cp", "count": 1, "binds": "by 5 of its 5 possible donor atoms", "distances_Å": {"Mn–C": [2.129, 2.13, 2.175, 2.175, 2.177]}, "sum_of_those_bonds'_orders": 1.15, "ligand's_intrinsic_charge_e": -0.43}, {"ligand": "CO", "count": 1, "distances_Å": {"Mn–C": 1.814}, "bond_order": 0.99, "relaxed_force_constant_N_per_m": 247, "ligand's_intrinsic_charge_e": -0.15}, {"ligand": "CO", "count": 1, "distances_Å": {"Mn–C": 1.826}, "bond_order": 0.97, "relaxed_force_constant_N_per_m": 238, "ligand's_intrinsic_charge_e": -0.15}], "angles_degrees": {"C–Mn–C": [102], "C–Mn–Cp": [128, 129]}, "centre's_charge_e": {"intrinsic": 0.73, "Bader": 0.96}, "centre's_intrinsic_spin_population": 1.99, "dipole_moment_D": 2.12, "highest_filled_level_eV": -5.94, "orbital_gap_eV": 3.37, "zero_point_energy_kJ_per_mol": 265.8, "entropy_at_298_K_J_per_mol_K": 411, "strongest_harmonic_infrared_bands_[cm⁻¹,km/mol]": [[560, 95], [634, 60], [828, 60], [2018, 1912], [2112, 825]], "atoms_Å": "Mn 0.000 0.000 0.000; C -0.687 -1.581 1.326; C 0.251 -2.077 0.394; C 1.490 -1.394 0.613; C 1.300 -0.486 1.677; C -0.050 -0.577 2.096; H -1.722 -1.875 1.408; H 0.080 -2.856 -0.333; H 2.410 -1.571 0.079; H 2.036 0.197 2.072; H -0.509 0.004 2.881; C 0.334 -0.009 -1.783; O 0.580 -0.080 -2.898; C -0.917 1.564 0.215; O -1.496 2.531 0.409"}}, {"species": "NMe3", "name": "trimethylamine", "formula": "C3H9N", "smiles": "CN(C)C", "spin": "singlet"}], "notes_on_the_results": {"doubts": ["ωB97M-V's reaction energy is 43 kJ/mol below CCSD(T)'s 166 (both electronic), so the main value is unsure.", "The reaction energy by ωB97M(2) lies 82 kJ/mol outside the range of ωB97M-V, PBE0-D3(BJ) and r²SCAN-D4. Either side may be wrong, as where one determinant describes a species badly.", "The methods disagree on the spin of MnCp(CO)2: the broken-symmetry singlet (a mixture of spins, with ⟨S²⟩ = 0.27 in ωB97M-V) is lower in ωB97M(2). Every value is for the triplet."]}, "run_times": ["search over shapes, conformers and spins, with the learned potential OrbMol-v2, 3 runs (13 to 28 atoms): 18 to 811 s each on 4 vCPUs (AMD EPYC).", "PBE0-D3(BJ) relaxations and vibrations, in the DFT code (28 atoms): 1,335 s on 16 vCPUs (AMD EPYC).", "single points in four functionals, with PBE0's charges and bond orders, in the DFT code (28 atoms): 991 s on 16 vCPUs (AMD EPYC).", "PBE0-D3(BJ) relaxations and vibrations, in the DFT code (15 atoms): 1,215 s on 8 vCPUs (AMD EPYC).", "single points in four functionals, with PBE0's charges and bond orders, in the DFT code, 2 runs (15 atoms): 337 to 464 s each on 8 vCPUs (AMD EPYC).", "PBE0-D3(BJ) relaxations and vibrations, in the DFT code (13 atoms): 19 s on 4 vCPUs (AMD EPYC).", "single points in four functionals, with PBE0's charges and bond orders, in the DFT code (13 atoms): 40 s on 4 vCPUs (AMD EPYC).", "CCSD(T) in a triple-zeta basis, and MP2 in a quadruple-zeta one, in the DFT code, 2 runs (15 to 28 atoms): 92 to 142 s each on one H200.", "CCSD(T) in a triple-zeta basis, and MP2 in a quadruple-zeta one, in the DFT code (13 atoms): 22 s on 8 vCPUs (AMD EPYC).", "PBE0-D3(BJ) single points of the two unrelaxed fragments, in the DFT code (15 atoms): 29 s on 8 vCPUs (AMD EPYC)."]}